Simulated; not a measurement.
{"formula": "CaSnF4", "space_group": "P4/mmm", "property": "elastic stiffness", "method": {"name": "r²SCAN, from the stresses under strains of about 1% with the atoms relaxed, at 0 K", "program": "dft", "known_error": "In our tests of r²SCAN on semiconductors and insulators without moments, the bulk modulus was typically 6% from the measured one (167 crystals), and the shear modulus 4%, mostly too high (57)."}, "notes": ["The constants are the independent ones, in Voigt's notation, with x along a and y in the plane of a and b.", "The first three moduli are a polycrystal's, as Hill's means of Reuss's and Voigt's bounds, and they give the sound speeds and the Debye temperature. The hydrostatic bulk modulus is a single crystal's, in the limit of zero pressure. The minimum conductivity is Cahill's estimate of what vibrations alone would carry in the same solid fully disordered, at high temperature, and isn't the crystal's.", "An elastically stable crystal can still have unstable vibrations.", "The values leave out spin–orbit coupling.", "The remaining notes are on the crystal's structure and ground state.", "The gap of a halide in r²SCAN is typically 25 to 35% too narrow, by our tests."], "structure": {"cell": {"a": 3.957, "c": 5.707}, "sites": [["Ca", "1a", 0, 0, 0], ["Sn", "1d", 0.5, 0.5, 0.5], ["F", "4i", 0, 0.5, 0.2344]], "relaxed_in": "r²SCAN", "starting_structure": "a calculated one from the Materials Project"}, "values": {"bulk_modulus_GPa": 82.8, "shear_modulus_GPa": 31.0, "young_modulus_GPa": 82.7, "poisson_ratio": 0.33, "elastically_stable": true, "elastic_constants_GPa": {"C11": 117, "C12": 66.8, "C13": 58.3, "C33": 147, "C44": 25.7, "C66": 42.2}, "density_g_per_cm3": 4.36, "hydrostatic_bulk_modulus_GPa": 82.6, "bulk_modulus_bounds_GPa": [82.6, 83.1], "shear_modulus_bounds_GPa": [30.1, 31.9], "universal_anisotropy_index": 0.3, "bulk_over_shear_modulus": 2.67, "young_moduli_along_x_y_z_GPa": [73.4, 73.4, 110], "linear_compressibilities_along_x_y_z_per_TPa": [4.39, 4.39, 3.32], "longitudinal_sound_speed_km_per_s": 5.33, "transverse_sound_speed_km_per_s": 2.67, "mean_sound_speed_km_per_s": 2.99, "debye_temperature_K": 362, "minimum_lattice_thermal_conductivity_W_per_m_K": 0.98}, "ground_state": {"method": "r²SCAN", "program": "dft", "energy_above_hull_meV_per_atom": 88, "magnetic_order": "none"}, "run_times": {"this_property": ["r²SCAN relaxation in a fixed cell for the elastic constants, 4 runs (6 atoms, 192 k-points, 3 steps): 5 to 13 s each on 4 vCPUs (Intel Xeon), summing to 38 s."]}}